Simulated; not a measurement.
{"formula": "LiYPaSe4", "space_group": "Imma", "property": "Bader charges", "method": {"name": "r²SCAN+rVV10, with Bader's analysis of the density", "program": "our DFT code", "known_error": "In our tests on over 100 crystals, our DFT code's and VASP's mean charges of an element differed by 0.01 e in the median, and by about 0.3 e at most, in perchlorates, where our DFT code's match a calculation with all the electrons."}, "notes": ["Sites are numbered by element in the order of the structure's list, and are given only where an element's atoms differ by 0.05 e or more.", "A Bader charge is not an oxidation state: in a salt it's usually smaller, and in an alloy it also counts how the atoms share the space.", "Our own script averages the atoms' charges, and gives any maximum of the density on a bond between two like atoms of a non-metal or metalloid to those atoms.", "The values leave out spin–orbit coupling.", "The remaining notes are on the crystal's structure and ground state.", "Few compounds of Pa have been made, so a missing competing phase is likelier than usual.", "A partly filled 5f shell has several states in r²SCAN, and a calculation can end in one that is up to 0.1 eV per atom above the lowest, with another gap and another ranking of the magnetic orders.", "r²SCAN puts the filled 5f levels of protactinium too high and the empty ones too low, so the real gap may be much wider than r²SCAN's.", "With spin–orbit coupling a gap in r²SCAN+rVV10 is usually too narrow, so it needn't be nearer the real one than the gap without.", "r²SCAN+rVV10 can choose the wrong magnetic order, or give one to a crystal that really has none."], "caution": "The crystal's structure or ground state is in some doubt; see the notes after the results.", "values": {"mean_charges_e": {"Li": 0.9, "Y": 1.96, "Pa": 2.13, "Se": -1.25}, "charges_of_unlike_sites_e": {"Se1": -1.28, "Se2": -1.22}, "mean_basin_volumes_Å3": {"Li": 4.3, "Y": 15.1, "Pa": 21.3, "Se": 39.6}}, "structure": {"cell": {"a": 8.168, "b": 8.415, "c": 11.617}, "sites": [["Li", "4e", 0, 0.25, 0.6347], ["Y", "4c", 0.25, 0.25, 0.25], ["Pa", "4a", 0, 0, 0], ["Se", "8h", 0, 0.013, 0.2448], ["Se", "8i", 0.2406, 0.25, 0.003]], "relaxed_in": "r²SCAN+rVV10", "starting_structure": "a calculated one from the Alexandria database"}, "ground_state": {"method": "r²SCAN+rVV10", "program": "our DFT code", "energy_above_hull_meV_per_atom": 45, "magnetic_order": "antiferromagnetic"}, "notes_on_the_results": {"notes": ["The remaining notes are on the crystal's structure and ground state.", "The ground state's moments on protactinium are the spins alone, without the orbital moments that spin–orbit coupling brings. The real moments on protactinium, and their order, may be quite different, or they may vanish.", "The ground state's band edges weren't searched for again with spin–orbit coupling, so its gap with that may be too wide."]}, "run_times": {"this_property": ["Our DFT code, r²SCAN+rVV10 single point with Bader charges (28 atoms, 64 k-points, spin-polarised): 3.2 min on 16 vCPUs (Intel Xeon)."]}}